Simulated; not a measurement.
{"formula": "TaSbSe4", "space_group": "C2/m", "property": "band gap", "method": {"name": "HSE06, without phonons or spin–orbit coupling, but for the values that name the coupling", "program": "dft", "known_error": "In our tests HSE06 closed several narrow gaps, of up to 0.3 eV, and an optical one of 0.75 eV. A zero can also be false where the real crystal has a lower symmetry."}, "notes": ["The calculation keeps the crystal's symmetry, so it could miss a gap that needs orbitals or charges to order, or atoms to pair."], "values": {"band_gap_eV": 0.0, "band_gap_with_spin_orbit_eV": 0.0}, "structure": {"cell": {"a": 13.728, "b": 3.722, "c": 6.811, "beta": 118.04}, "sites": [["Ta", "2a", 0, 0, 0], ["Sb", "2d", 0, 0.5, 0.5], ["Se", "4i", 0.1277, 0, 0.8211], ["Se", "4i", 0.3758, 0, 0.7262]], "relaxed_in": "r²SCAN+rVV10", "starting_structure": "a calculated one from the Alexandria database"}, "ground_state": {"method": "r²SCAN+rVV10", "program": "dft", "energy_above_hull_meV_per_atom": 21, "band_gap_eV": 0.0, "band_gap_with_spin_orbit_eV": 0.0, "magnetic_order": "none"}, "notes_on_the_results": {"notes": ["The valence and conduction bands overlap, by at least 0.49 eV.", "When HSE06 is made self-consistent with spin–orbit coupling, any gap is still under 0.05 eV."]}, "run_times": {"this_property": ["HSE06 single point with band energies (6 atoms, 108 k-points, bands at 9 k-points): 20 s on 16 vCPUs (AMD EPYC).", "HSE06 single point (6 atoms, 108 k-points): 15 s on 16 vCPUs (AMD EPYC).", "HSE06+SOC single point with band energies (6 atoms, 108 k-points, bands at 1 k-point): 2.0 min on 16 vCPUs (AMD EPYC).", "Together these used 42 vCPU-minutes."]}}